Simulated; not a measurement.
{"formula": "ScPt5Zn4", "space_group": "P4/mmm", "property": "electric field gradients and quadrupole couplings", "method": {"name": "r²SCAN", "program": "dft", "known_error": "These runs use's own PAW data, which differ from the ground state's."}, "notes": ["The gradients are for atoms at rest. Vzz is the tensor's principal value of largest size. A coupling is the size of eQVzz/h, for the isotope's tabulated quadrupole moment Q (Stone, IAEA, INDC(NDS)-0833, 2021). A site's number counts its element's sites in the structure's order.", "Spin–orbit coupling is left out, which can move the gradients at and beside Pt. In our tests it moved some heavy elements' by next to nothing, and Bi's in Bi₂Se₃ by over half."], "caution": "Some of these results are doubtful; see the notes after them.", "structure": {"cell": {"a": 2.924, "c": 17.226}, "sites": [["Sc", "1a", 0, 0, 0], ["Pt", "1d", 0.5, 0.5, 0.5], ["Pt", "2h", 0.5, 0.5, 0.1108], ["Pt", "2h", 0.5, 0.5, 0.3054], ["Zn", "2g", 0, 0, 0.2099], ["Zn", "2g", 0, 0, 0.4031]], "relaxed_in": "r²SCAN", "starting_structure": "a calculated one from the Alexandria database"}, "values": {"sites": {"Sc": {"Vzz_1e21_V_per_m2": -3.46, "asymmetry": 0.0, "isotope": "45Sc", "quadrupole_coupling_size_MHz": 18.4, "highest_NQR_line_MHz": 3.94}, "Pt1": {"Vzz_1e21_V_per_m2": 12.0, "asymmetry": 0.0, "Vzz_axis": "along c"}, "Pt2": {"Vzz_1e21_V_per_m2": 10.5, "asymmetry": 0.0, "Vzz_axis": "along c"}, "Pt3": {"Vzz_1e21_V_per_m2": 9.92, "asymmetry": 0.0, "Vzz_axis": "along c"}, "Zn1": {"Vzz_1e21_V_per_m2": -1.24, "asymmetry": 0.0, "isotope": "67Zn", "quadrupole_coupling_size_MHz": 3.67, "highest_NQR_line_MHz": 1.1}, "Zn2": {"Vzz_1e21_V_per_m2": -1.5, "asymmetry": 0.0, "isotope": "67Zn", "quadrupole_coupling_size_MHz": 4.42, "highest_NQR_line_MHz": 1.33}}}, "ground_state": {"method": "r²SCAN", "program": "dft", "energy_above_hull_meV_per_atom": 55, "magnetic_order": "none"}, "notes_on_the_results": {"notes": ["By Löwdin's projections in the DFT code, Pt1's d orbitals hold 9.33 electrons, and dxy + dx²−y² − (dxz + dyz)/2 − dz² is −0.06, with z along the axis of Vzz; Pt2's d orbitals hold 9.13 electrons, and dxy + dx²−y² − (dxz + dyz)/2 − dz² is −0.05, with z along the axis of Vzz; Pt3's d orbitals hold 9.32 electrons, and dxy + dx²−y² − (dxz + dyz)/2 − dz² is −0.06, with z along the axis of Vzz. These counts move charge from anions to cations, so they compare only between sites with like neighbours, and to about 0.03 electron. A positive imbalance makes Vzz more positive, but uneven p orbitals, which aren't counted, often outweigh it.", "The gradient at Pt1, Pt2 and Pt3 is what is left of large parts that cancel.", "At Sc, Zn1 and Zn2, a coarser mesh of k-points may change the gradient by up to a quarter, or by 0.04 × 10²¹ V/m² where it is small.", "We haven't compared a gradient at Pt1, Pt2 and Pt3 with measurement, so the known error doesn't cover it."]}, "run_times": {"this_property": ["r²SCAN single point with electric field gradients (10 atoms, 2,646 k-points): 2.5 min on 4 vCPUs (Intel Xeon).", "r²SCAN single point with electric field gradients on a coarser k-mesh as a check (10 atoms, 1,350 k-points): 37 s on 4 vCPUs (Intel Xeon).", "r²SCAN single point (10 atoms, 576 k-points): 32 s on 4 vCPUs (AMD EPYC).", "Together these used 15 vCPU-minutes."]}}